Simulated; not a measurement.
{"formula": "Ti4Ru5Ga", "space_group": "P4/mmm", "property": "Bader charges", "method": {"name": "r²SCAN, with Bader's analysis of the density", "program": "our DFT code", "known_error": "In our tests on over 100 crystals, our DFT code's and VASP's mean charges of an element differed by 0.01 e in the median, and by about 0.3 e at most, in perchlorates, where our DFT code's match a calculation with all the electrons."}, "notes": ["Sites are numbered by element in the order of the structure's list, and are given only where an element's atoms differ by 0.05 e or more.", "A Bader charge is not an oxidation state: in a salt it's usually smaller, and in an alloy it also counts how the atoms share the space.", "Our own script averages the atoms' charges, and gives any maximum of the density on a bond between two like atoms of a non-metal or metalloid to those atoms.", "Electrons between the atoms, as in an electride, count as an atom's unless the density has a maximum there."], "structure": {"cell": {"a": 3.064, "c": 15.16}, "sites": [["Ti", "2g", 0, 0, 0.1022], ["Ti", "2g", 0, 0, 0.3064], ["Ru", "1c", 0.5, 0.5, 0], ["Ru", "2h", 0.5, 0.5, 0.2009], ["Ru", "2h", 0.5, 0.5, 0.4012], ["Ga", "1b", 0, 0, 0.5]], "relaxed_in": "r²SCAN", "starting_structure": "a calculated one from the Open Quantum Materials Database"}, "values": {"mean_charges_e": {"Ti": 1.46, "Ru": -1.25, "Ga": 0.41}, "charges_of_unlike_sites_e": {"Ru1": -1.42, "Ru2": -1.4, "Ru3": -1.01}, "mean_basin_volumes_Å3": {"Ti": 9.0, "Ru": 18.9, "Ga": 11.6}}, "ground_state": {"method": "r²SCAN", "program": "our DFT code", "energy_above_hull_meV_per_atom": 12, "magnetic_order": "none"}, "run_times": {"this_property": ["Our DFT code, r²SCAN single point with Bader charges (10 atoms, 676 k-points): 31 s on 4 vCPUs (AMD EPYC)."]}}